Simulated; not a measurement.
{"formula": "Ba3Al2Se6", "space_group": "C2/c", "property": "spin–orbit splittings at the band edges", "method": {"name": "r²SCAN with spin–orbit coupling", "program": "dft", "known_error": "In our tests on 11 semiconductors with no atom heavier than tellurium, r²SCAN's split-off energies were typically 5% under the measured ones (in Carrier and Wei, arXiv:cond-mat/0403409), while its gaps are usually too narrow, and its spin splittings have had only one test against measurement (Sakano et al., arXiv:1205.3005)."}, "notes": ["The bands, and so the gap, were made self-consistent with spin–orbit coupling, with no atom moved.", "The crystal has an inversion, which with time reversal keeps every level twofold, so no band's spins are split.", "Coordinates of k are in the reciprocal axes of the conventional cell.", "The remaining notes are on the crystal's structure and ground state.", "The gap in r²SCAN+rVV10 is typically 20 to 30% too narrow, by our tests."], "values": {"r²SCAN_gap_without_the_coupling_eV": 3.03, "r²SCAN_gap_with_the_coupling_eV": 2.98, "valence_top_at": "Γ", "conduction_bottom_at": "near k = (0, 0.29, 0)", "valence_spin_splitting_meV": 0, "valence_spin_splitting_coefficient_α_eV_Å": 0, "conduction_spin_splitting_meV": 0, "conduction_spin_splitting_coefficient_α_eV_Å": 0}, "structure": {"cell": {"a": 9.422, "b": 14.949, "c": 9.388, "beta": 91.79}, "sites": [["Ba", "4e", 0, 0.0354, 0.25], ["Ba", "8f", 0.0956, 0.3616, 0.0123], ["Al", "8f", 0.1837, 0.1639, 0.5652], ["Se", "8f", 0.0628, 0.1418, 0.9575], ["Se", "8f", 0.1805, 0.4533, 0.3335], ["Se", "8f", 0.2243, 0.3083, 0.6718]], "relaxed_in": "r²SCAN+rVV10", "starting_structure": "a guess, made by putting other elements into another crystal's structure, and relaxing or resizing it with learned potentials"}, "ground_state": {"method": "r²SCAN+rVV10", "program": "dft", "energy_above_hull_meV_per_atom": 7, "magnetic_order": "none"}, "notes_on_the_results": {"notes": ["Without the coupling, neither edge is a threefold level that lies clear of the other bands, so no split-off energy is given."]}, "run_times": {"this_property": ["r²SCAN single point (22 atoms, 16 k-points): 14 s on 4 vCPUs (AMD EPYC).", "r²SCAN single point (22 atoms, 63 k-points): 15 s on 16 vCPUs (AMD EPYC).", "r²SCAN single point with band energies, 3 runs (22 atoms, 16 k-points): from 10 s (bands at 14 k-points) to 40 s (bands at 52 k-points) on 16 vCPUs, summing to 73 s.", "r²SCAN+SOC single point with band energies (22 atoms, 16 k-points, with a search for the band edges over many further k-points): 39 s on 16 vCPUs (AMD EPYC).", "Together these used 35 vCPU-minutes."]}}